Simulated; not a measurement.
{"formula": "BaTb2S4", "space_group": "Pnma", "property": "surface energy and band edges", "of": {"face": "(0 0 1)", "termination": "S, with BaS at 0.78 Å beneath it as cut"}, "method": {"name": "r²SCAN+rVV10 on a slab, with HSE06 for the band edges that are marked so", "program": "our DFT code", "known_error": "In our tests on ten faces, ionisation energies were on average 0.4 eV off in HSE06 and 0.8 in r²SCAN, and up to 1.1 and 1.7 too low (MgO), and seven faces' affinities 0.3 and 0.4 eV off on average, and up to 0.9 and 1.2; the surface energy is untested."}, "notes": ["The band edges are the crystal's own, and leave out the face's states in the gap.", "The cut breaks 12.1 Ba–S (3.25 to 3.38 Å) and 4.0 Tb–S (2.77 Å) bonds per nm², for the two new faces together.", "The band edges leave out the 4f levels of Tb, which may really lie in the gap and set the ionisation energy or the affinity.", "The slab is bare and stoichiometric. A learned potential (PET-OMat) chose its cut and starting positions, from which r²SCAN+rVV10 relaxed it, with its middle held. A reconstruction may have been missed.", "The remaining notes are on the crystal's structure and ground state.", "Tb is calculated as trivalent, with its 4f electrons held in the core, so their moment and levels are left out. Its PAW file is pslibrary's, regenerated with an added f projector that was set by agreement with VASP.", "The gap in r²SCAN+rVV10 is usually too narrow, but the 4f levels that are left out, above all Pr's and Tb's, can really lie inside a wide gap, and make the real one narrower still."], "structure": {"cell": {"a": 12.22, "b": 4.044, "c": 14.525}, "sites": [["Ba", "4c", 0.2432, 0.25, 0.1614], ["Tb", "4c", 0.0697, 0.25, 0.392], ["Tb", "4c", 0.0781, 0.25, 0.8979], ["S", "4c", 0.0808, 0.25, 0.5781], ["S", "4c", 0.2916, 0.25, 0.8345], ["S", "4c", 0.3737, 0.25, 0.5229], ["S", "4c", 0.4791, 0.25, 0.2827]], "relaxed_in": "r²SCAN+rVV10", "starting_structure": "a calculated one from the Materials Project", "slab": {"atoms": 56, "thickness_A": 29.1, "surface_cell": {"a": 4.04, "b": 12.22, "gamma": 90.0}}}, "values": {"surface_energy_J_per_m2": 0.83, "ionisation_energy_eV": 5.87, "electron_affinity_eV": 3.84, "ionisation_energy_hse06_eV": 6.2, "electron_affinity_hse06_eV": 3.63, "gap_at_face_eV": 1.89, "filled_surface_states_above_valence_top_eV": 0.13, "tensile_surface_stress_averaged_over_directions_N_per_m": 0.4, "outer_atoms_move_out_from_slab_middle_A": {"S": -0.11}}, "ground_state": {"method": "r²SCAN+rVV10", "program": "our DFT code", "energy_above_hull_meV_per_atom": 0, "magnetic_order_without_4f_moments": "none"}, "run_times": {"this_property": ["The learned potential PET-OMat, first guess at the structure, which DFT may not use (28 atoms): 10 s on 4 vCPUs (AMD EPYC).", "The learned potential PET-OMat, screening and relaxations of candidate slabs, 4 runs: from 43 s (at most 128 atoms, 1 face) to 4.4 min (at most 128 atoms, 13 faces) on 16 vCPUs, summing to 9.2 min.", "Our DFT code, r²SCAN+rVV10 relaxation in a fixed cell, 6 runs (cell with vacuum): from 23 s (28 atoms, 8 k-points, 5 steps) to 91 s (84 atoms, 4 k-points, 7 steps) on 16 vCPUs (AMD EPYC), summing to 4.2 min.", "Our DFT code, r²SCAN+rVV10 single point, 7 runs: from 10 s (28 atoms, 30 k-points) to 1.7 min (84 atoms, 10 k-points, cell with vacuum) on 16 vCPUs, summing to 5.0 min.", "Our DFT code, r²SCAN+rVV10 single point, 5 runs (28 atoms): from 39 s (3 k-points, cell with vacuum) to 76 s (10 k-points, cell with vacuum) on 4 vCPUs (Intel Xeon), summing to 4.7 min.", "Our DFT code, r²SCAN+rVV10 single point with band energies, 3 runs (10 k-points, cell with vacuum): from 78 s to 3.5 min (both of those: 56 atoms, bands at 21 k-points) on 16 vCPUs, summing to 7.8 min.", "Our DFT code, r²SCAN+rVV10 single point with band energies (28 atoms, 12 k-points, bands at 1 k-point): 27 s on 4 vCPUs (Intel Xeon).", "Our DFT code, HSE06 single point (28 atoms, 12 k-points): 77 s on 32 vCPUs (AMD EPYC).", "Our DFT code, HSE06 single point, 2 runs (28 atoms, 3 k-points, cell with vacuum): 2.0 to 2.7 min each on 16 vCPUs (AMD EPYC).", "Together these used 9.3 vCPU-hours.", "These runs were for 3 cuts of its faces together."]}}